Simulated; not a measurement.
{"formula": "W5Si3", "space_group": "I4/mcm", "property": "dilute substitutional solute", "of": {"solute": "Ba"}, "method": {"name": "r²SCAN supercell, relaxed in a fixed cell and corrected for its strain", "program": "dft", "known_error": "In pure non-magnetic metals, plain r²SCAN missed 22 measured heats of solution by 0.13 eV on average and up to 0.5, 32 changes of volume by 0.6 Å³ and up to 3.8, with transition metals' the worst, and 18 bindings with a vacancy by 0.07 eV and up to 0.2, and all three heats at saturation were 0.3 to 0.7 eV too high; no compound was checked."}, "notes": ["One atom of Ba took the place of one of W or Si in a supercell of 48 atoms that repeats every 9.6 Å, and the atoms were relaxed in the fixed cell. Each of four unlike sites was calculated.", "No site between the atoms was calculated. Each relaxation kept its starting symmetry, so a lower form with less would have been missed. Zero-point motion and the entropy of vibrations are left out.", "An element's sites are numbered in the order in which the structure lists them.", "The values leave out spin–orbit coupling."], "values": {"replaces": "W", "site": ["W", "16k", 0.0755, 0.2236, 0], "heat_of_solution_from_its_element_eV": 6.41, "chemical_potential_of_the_replaced_atom_for_that_heat_from_its_element_eV": 0.0, "heat_of_solution_at_saturation_eV": 7.0, "change_of_volume_Å3_per_solute_atom": 15.5}, "structure": {"cell": {"a": 9.618, "c": 4.941}, "sites": [["W", "4b", 0, 0.5, 0.25], ["W", "16k", 0.0755, 0.2236, 0], ["Si", "4a", 0, 0, 0.25], ["Si", "8h", 0.1678, 0.6678, 0]], "relaxed_in": "r²SCAN", "starting_structure": "a calculated one from the Materials Project"}, "ground_state": {"method": "r²SCAN", "program": "dft", "energy_above_hull_meV_per_atom": 20, "magnetic_order": "none"}, "notes_on_the_results": {"notes": ["Its heat of solution on W2 is 6.41 eV, counted from bcc Ba (space group Im-3m). That is for the growth of the host that favours the solute most, with a chemical potential, counted from the element at 0 K, of 0.00 eV for W, in equilibrium with solid W₃Si₄ from Alexandria. It would be 8.70 eV on W1, 8.96 eV on Si2 and 11.22 eV on Si1, in the growth that favours each. At saturation the heat on W2 is 7.00 eV, with chemical potentials, counted from the elements at 0 K, of −0.59 eV for Ba and 0.00 eV for W, in equilibrium with solid W₂Si from OQMD and solid BaSi from the Materials Project. That heat depends on how stable solid W₂Si really is, for which only a predicted structure was used. The higher that is, the less dissolves. The host lies 20 meV per atom above its competing phases, which set the chemical potentials. Its own atoms' are on average that much higher, and one element's may be several times that, which would shift the heats.", "Relaxing moves the nearest atoms: 6 Si by 0.05 to 0.27 Å outwards; 5 W by 0.10 Å outwards on average. By the cell's stress and the host's bulk modulus, each atom of Ba would swell the crystal by 15.5 Å³, or 108% of a mean atom's volume. For the fixed cell's strain, 0.21 eV has been taken off its energy there. For so large a misfit, larger cells changed the heats by up to 0.2 eV in our tests. No moment was put on the solute."]}, "run_times": {"this_property": ["Choice of a supercell: 3 s on 16 vCPUs (AMD EPYC).", "r²SCAN single point, 11 runs: from 31 s (48 atoms, 3×3×3 k-mesh, spin-polarised) to 2.8 min (48 atoms, 200 k-points) on 16 vCPUs (AMD EPYC), summing to 12 min.", "r²SCAN relaxation in a fixed cell, 8 runs (48 atoms, 3×3×3 k-mesh): from 25 s (5 steps) to 56 s (7 steps) on 16 vCPUs (AMD EPYC), summing to 4.7 min.", "Together these used 4.5 vCPU-hours.", "Its runs, timed or not, include those on the perfect crystal, but not any shared ones behind its elements' energies and its competing phases."]}}